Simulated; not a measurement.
{"formula": "NiTa2Te2O10", "space_group": "P-1", "property": "band gap and magnetic moments under pressure", "method": {"name": "r²SCAN+U (U = 2.4 eV on Ni), from cells of slightly less and more volume with the shape and atoms relaxed, at 0 K", "program": "dft", "known_error": "In our tests of r²SCAN on nine mostly stiff crystals without moments, the gap's dE/d ln V was on average 1.0 eV from the measured one and its dE/dP 7 meV per GPa, though a soft crystal's error per GPa can be many times that, and those tests say nothing of a magnet's slopes."}, "notes": ["The slopes leave out spin–orbit coupling, which can change them.", "The remaining notes are on the crystal's structure and ground state.", "In our tests on oxides of divalent Mn or Ni, the gap in r²SCAN with a U was mostly too narrow, by up to 1.8 eV.", "r²SCAN+U can choose the wrong magnetic order, or give one to a crystal that really has none."], "caution": "Some of these results are doubtful; see the notes after them.", "values": {"gap_slope_with_pressure_meV_per_GPa": -0.3, "gap_slope_with_log_volume_eV": 0.03, "least_direct_gap_slope_with_log_volume_eV": 0.1, "log_moment_slope_with_log_volume": 0.0, "hydrostatic_bulk_modulus_GPa": 73.7}, "structure": {"cell": {"a": 4.971, "b": 6.533, "c": 6.574, "alpha": 83.94, "beta": 71.57, "gamma": 68.77}, "sites": [["Ni", "1a", 0, 0, 0], ["Ta", "2i", 0.3518, 0.3853, 0.871], ["Te", "2i", 0.2727, 0.2024, 0.4042], ["O", "2i", 0.0161, 0.3009, 0.0343], ["O", "2i", 0.2766, 0.4017, 0.5978], ["O", "2i", 0.3068, 0.9679, 0.6686], ["O", "2i", 0.3261, 0.8723, 0.1617], ["O", "2i", 0.3993, 0.4135, 0.1776]], "relaxed_in": "r²SCAN+U (U = 2.4 eV on Ni)", "starting_structure": "a calculated one from the Open Quantum Materials Database"}, "ground_state": {"method": "r²SCAN+U", "program": "dft", "energy_above_hull_meV_per_atom": 24, "band_gap_eV": 3.46, "band_gap_with_spin_orbit_eV": 3.4, "magnetic_order": "antiferromagnetic"}, "notes_on_the_results": {"notes": ["With 2% less and more volume (steps of 0.02 in ln V), and the shape and atoms relaxed, in the same magnetic order, the pressure changes by +1.57 and −1.38 GPa, which is a bulk modulus of 73.7 GPa. Each 1% of volume changes a by 0.32%, b by 0.41% and c by 0.27%, and the angles too.", "The r²SCAN+U gap changes by +3 meV when squeezed and by +4 meV when stretched, so dE/d ln V is 0.03 eV and dE/dP is −0.3 meV per GPa. The two sides differ, so that slope is rough.", "The least direct gap changes by +1 meV when squeezed and by +5 meV when stretched, so its dE/d ln V is 0.10 eV and its dE/dP is −1.3 meV per GPa. The two sides differ, so that slope is rough.", "The integral of the spin density's size, which is 0.14 μB per atom, changes by −0.01% when squeezed and by 0.00% when stretched, so d ln m/d ln V is 0.00.", "A slope of under 1 eV in the volume is within the method's error, so even its sign is unsure."]}, "run_times": {"this_property": ["r²SCAN+U relaxation in a fixed cell, 11 runs (30 atoms, 108 k-points, spin-polarised): from 73 s to 4.5 min (both of those: 6 steps) on 16 vCPUs, summing to 28 min.", "r²SCAN+U single point with band energies, 3 runs (30 atoms, 108 k-points, bands at 42 k-points, spin-polarised): 32 to 91 s each on 16 vCPUs, summing to 3.0 min.", "Together these used 8.2 vCPU-hours."]}}